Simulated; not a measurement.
{"formula": "SrIn2O4", "space_group": "Pnma", "property": "point defect", "of": {"defect": "O vacancy", "site": ["O", "4c", 0.4773, 0.25, 0.2828]}, "method": {"name": "DD-RSH-CAM supercell at one k-point, with the atoms relaxed from where r²SCAN left them after a search in PBEsol, and corrected for its size, with r²SCAN's changes of energy in a larger supercell of 168 atoms", "program": "VASP 6.6.1, with our DFT code for the band gap and the permittivities, and pydefect 0.10.1 for the correction", "known_error": "Seven anion vacancies' levels were 0.2 eV from measured ones on average; those tests had no larger supercell and no relaxation in the hybrid."}, "notes": ["An element's sites are numbered in the order in which the structure lists them.", "The remaining notes are on the crystal's structure and ground state.", "The gap in r²SCAN is typically 20 to 30% too narrow, by our tests."], "caution": "Some of these results are doubtful; see the notes after them.", "values": {"host_band_gap_eV": 4.59, "stable_charges": [2, 1, 0], "further_charges_may_be_stable": true, "transition_levels": [{"charges": "+2/+1", "above_valence_band_eV": 3.36, "below_conduction_band_eV": 1.24}, {"charges": "+1/0", "above_valence_band_eV": 3.59, "below_conduction_band_eV": 1.0}], "capture_of_a_carrier": {"charge_before": 1, "captures": "hole", "zero_phonon_line_eV": 3.36, "relaxation_energy_eV": 0.95, "mean_phonon_energy_meV": 46, "huang_rhys_factor": 20.9, "classical_barrier_to_nonradiative_capture_eV": 1.52, "emission_peak_if_radiative_eV": 2.4, "emission_width_at_300_K_eV": 0.58}}, "structure": {"cell": {"a": 9.85, "b": 3.276, "c": 11.531}, "sites": [["Sr", "4c", 0.2442, 0.25, 0.1526], ["In", "4c", 0.0695, 0.25, 0.3887], ["In", "4c", 0.0812, 0.25, 0.8939], ["O", "4c", 0.0805, 0.25, 0.5745], ["O", "4c", 0.2933, 0.25, 0.8334], ["O", "4c", 0.3792, 0.25, 0.5211], ["O", "4c", 0.4773, 0.25, 0.2828]], "relaxed_in": "r²SCAN", "starting_structure": "a measured one from the Crystallography Open Database"}, "ground_state": {"method": "r²SCAN", "program": "our DFT code", "energy_above_hull_meV_per_atom": 0, "magnetic_order": "none"}, "notes_on_the_results": {"notes": ["Charges from +2 to 0 were calculated, in a supercell of 84 atoms whose images lie 9.8 Å apart. There, at one mean-value k-point, away from Γ, VASP relaxed 18 defect structures with PBEsol, and then, with r²SCAN, the best at each charge that the defect held. A relaxation stops, often at its first step in the second functional, once it is predicted to gain under 4 meV more in the first or 8 meV in the second, and that gain is counted. One that runs out of steps may have up to 50 meV left. The size correction (after Kumagai and Oba) uses a static permittivity of 12.5 to 14.5 by axis. Each of three sites of O had its own search through the charges. The numbers here are for the site O4, on which the defect costs least in r²SCAN, to within 0.1 eV, in mid-gap. Of the four sites that O has, only three were calculated.", "VASP then relaxed the perfect cell and three of the defect's structures in DD-RSH-CAM, on the same lattice. The perfect cell's atoms moved by up to 0.03 Å, which gained 0.12 eV, and the defect's structures were given the same moves beforehand. The valence-band top is the perfect cell's highest level, moved by r²SCAN's step from its k-point to the true top. The gap of 4.59 eV is DD-RSH-CAM's by our DFT code on r²SCAN's structure, plus the 0.03 eV by which relaxing widened it at the cell's k-point. DD-RSH-CAM's share of exact exchange falls from 100% at short range to 24% at long range, which is the inverse of the crystal's electronic permittivity, and is half way between at 0.3 Å.", "With r²SCAN, VASP also relaxed the states that are stable or nearly so in a larger supercell, of 168 atoms whose images lie 13.9 Å apart, and corrected them likewise. That changed their energies by +0.02 eV at +2, +0.01 eV at +1 and +0.02 eV at 0. DD-RSH-CAM wasn't run in that cell, and its energies at those charges are given the same changes.", "As the Fermi level rises through the gap, the defect's charge goes from +2 to +1, then 0. (+2/+1) lies 3.36 eV above the valence-band top and 1.24 eV below the conduction-band bottom. (+1/0) lies 3.59 eV above the valence-band top and 1.00 eV below the conduction-band bottom. No negative state was found to be stable in the gap.", "Counting from the valence-band top, the study from r²SCAN's energies, in HSE06's gap of 3.5 eV, has (+2/+1) at 2.54 eV; (+1/0) at 2.75 eV. That puts (+2/+1) 0.92 eV and (+1/0) 0.71 eV below HSE06's conduction-band bottom.", "At a charge of +2, its 3 nearest In (at first 2.16 Å away) move about 0.25 Å outwards. At a charge of +1, with one unpaired electron and 42% of the atoms' spin on one O and three In, its 3 nearest In (at first 2.16 Å away) move about 0.1 Å outwards. At a charge of 0, its 3 nearest In (at first 2.16 Å away) move about 0.05 Å inwards.", "The defect's own relaxation in DD-RSH-CAM gained 0.03 eV at +2, 0.03 eV at +1 and 0.02 eV at 0.", "At a charge of +1 the defect can capture a hole from the valence-band top, which frees 3.36 eV. The atoms then move, by 3.1 amu^½ Å in mass-weighted distance, and give 0.95 eV to phonons, so the emission peaks at 2.40 eV. Of that relaxation, 0.31 eV is the correction for the cell's size, mostly for the ions' polarisation beyond it. The motion and its forces are only those within the cell. By the forces that set off that motion, the phonons' mean energy is 46 meV, and so the Huang–Rhys factor is 21. That makes the band 0.49 eV wide at half its height in the cold, and 0.58 eV at 300 K. The two states' parabolas cross 1.5 eV up, which is the classical barrier to capture without light. Any error in DD-RSH-CAM's gap passes into these energies. Stiff modes rule the phonons' mean energy, so the Huang–Rhys factor is a lower bound. This hybrid's light wasn't checked against measurement.", "No run was made at a negative charge, since the search stops where PBEsol shows no level of the defect's own for more electrons, so such a state isn't ruled out.", "The levels on the other sites are only for information, and are from r²SCAN's energies in the first supercell, counted from HSE06's valence-band top. On O1 it costs 0.04 eV more in mid-gap, and has (+2/+1) at 2.57 eV; (+1/0) at 2.81 eV. On O2 it costs 0.86 eV more in mid-gap, and has (+2/+1) at 2.13 eV; (+1/0) at 2.47 eV.", "The charge +1 is stable by only 0.11 eV, which is within this method's error, so it may not be stable at all. In our tests on nine oxides of Zn, Cd or main-group metals, DD-RSH-CAM's gap was always wider than the measured one, by 0.7 eV on average. So this gap may be too wide, and levels may lie nearer one edge or both than is given."]}, "run_times": {"this_property": ["Our DFT code, r²SCAN DFPT permittivity and Born charges with their ground state (28 atoms, 48 k-points, further k-points of its own for the field's response): 88 s on 16 vCPUs (AMD EPYC).", "Our DFT code, RPA@r²SCAN dielectric matrix at one q-point with its ground state (28 atoms, 3 k-points, 1,552 empty bands, 150 eV screening cutoff): 34 s on 16 vCPUs (AMD EPYC).", "Our DFT code, DD-RSH-CAM single point (28 atoms, 24 k-points): 81 s on 16 vCPUs (AMD EPYC).", "Our DFT code, DD-RSH-CAM's screened stand-in single point with band energies (28 atoms, 24 k-points, bands at 7 k-points): 3.5 min on 16 vCPUs (AMD EPYC).", "Our DFT code, r²SCAN single point (28 atoms, 24 k-points): 14 s on 4 vCPUs (Intel Xeon 6975P-C).", "Our DFT code, HSE06 single point with band energies (28 atoms, 24 k-points, bands at 7 k-points): 2.5 min on 16 vCPUs (AMD EPYC).", "Our DFT code, r²SCAN single point with band energies (28 atoms, 81 k-points, bands at 4 k-points): 41 s on 4 vCPUs (Intel Xeon Platinum 8259CL).", "Our DFT code, r²SCAN DFPT Γ-point phonons, permittivity and Born charges with their ground state (28 atoms, 48 k-points, further k-points of its own for the field's response): 22 min on 4 vCPUs (Intel Xeon Platinum 8259CL).", "pydefect, finite-size charge corrections, 24 runs: 2 to 3 s each on 4 vCPUs (AMD EPYC), summing to 65 s.", "Its runs, timed or not, include those on the perfect crystal, and the semilocal search for the defect's structures."]}}